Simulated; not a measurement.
{"formula": "MgPd15In4", "space_group": "P4/mmm", "property": "relaxed structure and formation energy", "method": {"name": "r²SCAN", "program": "dft", "known_error": "On alloys and other crystals with few anions or none in our tests, it missed measured formation enthalpies by 0.05 eV per atom and volumes by 1.5% on average. Its competing phases and elements may have used any of our builds. Put on one zero, their energies agreed within 0.13 meV per atom in nine of ten, but about one magnetic run in fifty ended in another state."}, "notes": ["A learned potential took the relaxation's first steps, and DFT finished it. No distortion of lower symmetry was looked for, except any that an order of spins or orbitals brings, so the crystal may be unstable against one.", "The hull is built from a list of measured and predicted phases of these elements, in the same method. Most of those were relaxed by a learned potential and then loosely by DFT, which in a few left the potential's cell as it was.", "In our tests the cohesive energies of 22 transition metals missed by 0.4 eV per atom on average, and a compound carries its elements' errors in proportion.", "The states at the Fermi level are averaged over about 0.1 eV.", "A label such as Pd1 counts that element's sites, in the structure's order.", "The formation energy is relative to hcp Mg, fcc Pd (ferromagnetic in r²SCAN, unlike the real metal; the moments lower that metal by about 10 meV per Pd atom) and tetragonal In.", "Our list of phases has no other structure of this formula, so none was compared."], "structure": {"cell": {"a": 3.982, "c": 19.968}, "sites": [["Mg", "1a", 0, 0, 0], ["Pd", "1c", 0.5, 0.5, 0], ["Pd", "2e", 0, 0.5, 0.5], ["Pd", "2h", 0.5, 0.5, 0.1973], ["Pd", "2h", 0.5, 0.5, 0.399], ["Pd", "4i", 0, 0.5, 0.0971], ["Pd", "4i", 0, 0.5, 0.2981], ["In", "2g", 0, 0, 0.1974], ["In", "2g", 0, 0, 0.3991]], "relaxed_in": "r²SCAN", "before_relaxation": {"source": "a calculated one from the Alexandria database", "space_group": "P4/mmm", "cell": {"a": 4.016, "c": 20.187}, "sites": [["Mg", "1a", 0, 0, 0], ["Pd", "1c", 0.5, 0.5, 0], ["Pd", "2e", 0, 0.5, 0.5], ["Pd", "2h", 0.5, 0.5, 0.1974], ["Pd", "2h", 0.5, 0.5, 0.3992], ["Pd", "4i", 0, 0.5, 0.097], ["Pd", "4i", 0, 0.5, 0.2981], ["In", "2g", 0, 0, 0.1972], ["In", "2g", 0, 0, 0.3991]]}}, "values": {"formation_energy_eV_per_atom": -0.468, "energy_above_hull_meV_per_atom": 28, "cohesive_energy_eV_per_atom": 4.11, "band_gap_eV": 0.0, "states_at_fermi_level_per_eV_per_atom": 0.77, "unenhanced_sommerfeld_coefficient_mJ_per_K2_per_mol_of_atoms": 1.82, "density_g_per_cm3": 10.91, "volume_Å3_per_atom": 15.83, "magnetic_order": "none", "dimensions_of_bonding": 3, "is_polar": false, "nearest_neighbours_Å": {"Mg–Pd": 2.78, "Pd–Pd": 2.78, "Pd–In": 2.82}, "neighbours": {"Mg": "12 Pd (8 at 2.78 and 4 at 2.82 Å) [cuboctahedron]", "Pd1": "8 Pd at 2.78 Å and 4 Mg at 2.82 Å [cuboctahedron]", "Pd2, Pd3, Pd4 and Pd6": "8 Pd at 2.82 to 2.83 Å and 4 In at 2.82 to 2.83 Å [cuboctahedron]", "Pd5": "2 Mg at 2.78 Å, 8 Pd (2 at 2.78 and 6 at 2.82 Å) and 2 In at 2.82 Å [cuboctahedron]", "In1 and In2": "12 Pd at 2.82 to 2.83 Å [cuboctahedron]"}, "shortest_distances_of_other_pairs_Å": {"Mg–In": 3.94, "Mg–Mg": 3.98, "In–In": 3.98}, "lowest_mixture_of_other_formulas": [{"formula": "Pd3In", "space_group": "I4/mmm", "share_of_atoms": 0.8, "formation_energy_eV_per_atom": -0.503, "structure_is_from": "the Materials Project"}, {"formula": "MgPd3", "space_group": "I4/mmm", "share_of_atoms": 0.2, "formation_energy_eV_per_atom": -0.471, "structure_is_from": "the Materials Project"}], "energy_above_that_mixture_meV_per_atom": 28}, "notes_on_the_results": {"notes": ["The relaxed crystal is itself among the listed phases, one from Alexandria.", "No lower state came from starting with parallel or opposed spins."]}, "run_times": {"relaxation_and_ground_state": ["The learned potential PET-MAD, first guess at the structure, which DFT may not use (20 atoms): 9 s on 4 vCPUs (Intel Xeon).", "r²SCAN single point, 9 runs (20 atoms): from 19 s (98 k-points, light settings) to 83 s (98 k-points, spin-polarised, light settings) on 4 vCPUs (Intel Xeon), summing to 6.8 min.", "r²SCAN single point, 3 runs: from 20 s (20 atoms, 98 k-points, spin-polarised, light settings) to 30 s (40 atoms, 81 k-points, spin-polarised, light settings) on 16 vCPUs (Intel Xeon), summing to 73 s.", "r²SCAN relaxation (20 atoms, 128 k-points, 5 steps): 9 s on 16 vCPUs (AMD EPYC).", "r²SCAN single point with band energies (20 atoms, 144 k-points, bands at 96 k-points): 12 s on 16 vCPUs (AMD EPYC).", "Together these used 53 vCPU-minutes."]}}